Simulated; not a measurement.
{"subject": "A step of wet etching: the Si–N bond of SiF₃–NHSiH₃, attacked in water by H₃O⁺ (hydrolysis), with 6 further water molecules", "context": "The cluster is a free molecule that stands for one site of silicon nitride, with no lattice to hold it. The etchant is met in acid baths. Clusters and etchants are crossed systematically, so this needn't be a workable etch, and one step's rate isn't a film's etch rate.", "cluster_smiles": "F[Si:1](F)(F)[NH:2][SiH3]", "etchant_smiles": "[OH3+:3]", "numbered_atoms": "1 is the centre, 2 leaves it, and 3 or an atom like it attacks. Protons on N, O, S and halogens are free to move, so the names are of the starting forms.", "total_charge": 1, "method": {"search": "A learned potential (OrbMol-v2), with a correction for the solvent that we fitted to DFT, searched at random for the complexes, intermediates and saddles, with protons passing directly or by way of the other molecules. It kept only paths on which the named etchant breaks the named bond, though a water may bind the centre too, and which leave the cluster's other bonds whole. So an attack by another of the molecules, on another bond or on a capping group may be faster. Most of that search ran on a quicker network that we taught to copy the potential, which then refined the lowest. All structures are closed shells, so no path by way of radicals, or of the solid's own electrons and holes, was searched.", "structures_and_vibrations": "B3LYP-D4 in PySCF, in a C-PCM continuum of water with SMD's radii (but at least 2 Å for metals), then converged the lowest candidates, followed each saddle downhill to both its ends by relaxations in short steps, and gave the vibrations, by differences of its forces. Its basis is def2-SVP on H to F, and def2-TZVP on heavier atoms without the main groups' f functions, with diffuse functions on N, chalcogens and halogens. Every structure, vibration and energy here is from DFT or beyond. ", "energies": "Final energies are single points by PySCF, in the def2-TZVPD basis with density fitting, in SMD's continuum of water at 25 °C, with SMD18's radii for Br and I and at least 2 Å for each metal. Elements past Kr have def2's scalar-relativistic core potentials, and there is no other relativity, no spin–orbit coupling and no counterpoise correction. The second continuum is C-PCM, with 1.2 times the van der Waals radii (1.32 Å for H, and at least 2.4 Å for metals) and no surface tensions. The values in a vacuum are on the same structures. There most ions with two or more negative charges don't bind their last electrons, which only the basis holds in. CCSD(T) is a composite estimate of its basis limit in a vacuum, with ωB97M-V's solvation energy added: Hartree–Fock in quadruple zeta, MP2's correlation extrapolated from triple and quadruple zeta (both by PySCF), and Psi4's DLPNO-CCSD(T) less its local MP2 in triple zeta, with its normal cut-offs, but for a tight one on pairs and looser ones on triples. The bases are jun-cc-pV(n+d)Z for H, B to F and Al to Cl, cc-pwCVnZ for the d block, and aug-cc-pwCVnZ less its highest diffuse shell for the heavier p block, with core potentials from Cu on. The d block's outer cores and the heavier p block's d shells are correlated, and other cores are frozen. On 14 small reactions of ours, the local approximation was 0.014 eV (0.6% of their mean size) from canonical CCSD(T) on average, and at most 0.04 eV (3%), and bound every complex a little too weakly.", "charges_and_bond_orders": "Charges, Wiberg's bond orders (both in intrinsic atomic orbitals) and frontier levels are ωB97M-V's in SMD. Atoms are numbered by their lines in that point's own structure, and angles are in degrees.", "free_energies": "A free energy adds to each method's energy the zero-point and thermal terms of a rigid rotor and harmonic oscillator, with Grimme's free-rotor entropy for soft modes, at 1 mol/L. Each state is the lowest arrangement that was found for it, with no symmetry number or entropy of conformers, so values are for one bond. Changes of conformer and of hydrogen bonds, the moves of protons away from an intermediate's centre or within the reactants' and products' complexes, and a metal's uptake of water are all taken to be fast.", "barriers_and_rates": "The barrier is the largest rise in free energy along the path, from the separate reactants, their complex, or any intermediate that is reached before that rise's top. B3LYP-D4, with estimated thermal terms, judges which minima off the path are so reached. But where such a minimum seemed deep enough to raise the barrier, and its way in lay within about 30 kJ/mol of that top, ωB97M-V at 25 °C settles it for all methods. Every method's barrier is along the path that is lowest by ωB97M-V, which needn't be its own lowest. Rates are Eyring's, with no tunnelling or recrossing. The continuum is that of pure water at 25 °C at every temperature, which is a rough stand-in for a hot or concentrated bath, and its own entropy is counted in the energy. Bringing molecules together costs a gas's entropy here, so a barrier from the separate reactants probably grows too fast with temperature, by roughly 15 kJ/mol in 100 K, and these rates give no reliable activation energy."}, "known_errors": "These calculations missed their check against measurements, in every method. On 31 measured rates of molecules in water, ωB97M-V's barriers are 13 kJ/mol (17%) off on average, which is over a hundredfold in rate. It orders 49 of 53 clearly different pairs of molecules' rates rightly, but its differences are about as far off as the measured ones are large. Against 19 etch rates of Si, Ge and their compounds, each taken as one site's barrier, it's 27 kJ/mol (30%) off, and orders only 16 of 21 clear pairs rightly, so it doesn't predict selectivities. Its 22 activation energies are 30 kJ/mol (51%) too low on average. No molecule tested an oxidation, fluoride's attack on Si, or any bond of Si or Ge but Si–O, and nothing tested HfO₂, ZrO₂, a low-k film or any III–V compound but AlN. For Si–N bonds, ωB97M-V's barriers are 38 kJ/mol (40%) too low on average against six etch rates of silicon nitride, and they wrongly make it faster than silica in dilute HF. Water's own path also runs in such a bath, so a barrier above water's doesn't mean that this etchant slows the step. In our own tests, three new searches in place of the one, with an earlier and less thorough way of following them up, moved 102 barriers by 4 kJ/mol (6%) on average, 13 of them by over 10, and by at most 26. Converging and vibrating the structures again in a triple-zeta basis on every atom moved 21 smaller cases' barriers by 1.2 kJ/mol (1.4%) on average, and by at most 4. The forces leave out the grid's response. Adding it, on a finer grid, moved 34 structures' free energies by 0.3 kJ/mol on average (0.4% of a typical barrier), and by at most 3.", "separate_reactants": {"about": "The zero of every level is the cluster alone at 1 mol/L, and the etchant together with its waters at 1 mol/L, each in the continuum. The etchant's waters are arranged as in a further search, for forms with fewer hydrogen bonds, whose softer vibrations lower the free energy. ", "cluster": {"centre": "Si2", "centre's_charge": 2.09, "centre's_neighbours": [{"atoms": "Si2–N5", "group": "NH(Si), which leaves", "length_ang": 1.665, "bond_order": 0.86, "charge": -1.22, "hydrogen_bonds_accepted": 0}, {"atoms": "Si2–F1", "group": "F", "length_ang": 1.595, "bond_order": 0.65, "charge": -0.57, "hydrogen_bonds_accepted": 0, "angle_from_the_leaving_atom": 115}, {"atoms": "Si2–F3", "group": "F", "length_ang": 1.59, "bond_order": 0.65, "charge": -0.57, "hydrogen_bonds_accepted": 0, "angle_from_the_leaving_atom": 111}, {"atoms": "Si2–F4", "group": "F", "length_ang": 1.592, "bond_order": 0.65, "charge": -0.57, "hydrogen_bonds_accepted": 0, "angle_from_the_leaving_atom": 113}], "highest_filled_eV": -10.574, "lowest_empty_eV": 0.729, "imaginary_modes_counted_as_real_per_cm": ["52i"]}, "etchant_with_its_waters": {"molecules": "H₃O⁺ + 6 H₂O", "highest_filled_eV": -11.662, "imaginary_modes_counted_as_real_per_cm": ["61i", "9i"]}}, "mechanism": "associative: the centre takes a new group, and the bond breaks afterwards", "lowest_path_found": [{"point": "the reactants' complex", "molecules": "Si₂H₄NF₃ + H₃O⁺ + 6 H₂O", "free_energy_at_25_C_kJ_per_mol": {"ωB97M-V": 36.6, "PBE0-D3(BJ)": 30.3, "r²SCAN-D4": 30.8, "LC-ωPBE-D3(BJ)": 38.1, "ωB97M-V in C-PCM": 38.3}, "energy_without_thermal_terms_by_ωB97M-V_kJ_per_mol": -37.0, "centre": "Si2", "centre's_charge": 2.08, "centre's_neighbours": [{"atoms": "Si2–N5", "group": "NH(Si), which leaves", "length_ang": 1.657, "bond_order": 0.88, "charge": -1.23, "hydrogen_bonds_accepted": 0}, {"atoms": "Si2–F1", "group": "F", "length_ang": 1.603, "bond_order": 0.63, "charge": -0.56, "hydrogen_bonds_accepted": 1, "angle_from_the_leaving_atom": 116}, {"atoms": "Si2–F3", "group": "F", "length_ang": 1.592, "bond_order": 0.65, "charge": -0.57, "hydrogen_bonds_accepted": 0, "angle_from_the_leaving_atom": 111}, {"atoms": "Si2–F4", "group": "F", "length_ang": 1.592, "bond_order": 0.66, "charge": -0.57, "hydrogen_bonds_accepted": 0, "angle_from_the_leaving_atom": 114}]}, {"point": "saddle 1", "what": "Between the two ends of its descents, Si2–O8 forms.", "unstable_mode_per_cm": "137i", "that_mode_mostly_changes": ["Si2–O8"], "free_energy_at_25_C_kJ_per_mol": {"ωB97M-V": 40.2, "PBE0-D3(BJ)": 40.7, "r²SCAN-D4": 35.0, "LC-ωPBE-D3(BJ)": 45.1, "ωB97M-V in C-PCM": 49.4}, "energy_without_thermal_terms_by_ωB97M-V_kJ_per_mol": -42.8, "centre": "Si2", "centre's_charge": 2.01, "centre's_neighbours": [{"atoms": "Si2–N5", "group": "NH(Si), which leaves", "length_ang": 1.68, "bond_order": 0.85, "charge": -1.2, "hydrogen_bonds_accepted": 0}, {"atoms": "Si2–F1", "group": "F", "length_ang": 1.631, "bond_order": 0.59, "charge": -0.6, "hydrogen_bonds_accepted": 0, "angle_from_the_leaving_atom": 100}, {"atoms": "Si2–F3", "group": "F", "length_ang": 1.603, "bond_order": 0.64, "charge": -0.57, "hydrogen_bonds_accepted": 0, "angle_from_the_leaving_atom": 122}, {"atoms": "Si2–F4", "group": "F", "length_ang": 1.612, "bond_order": 0.61, "charge": -0.56, "hydrogen_bonds_accepted": 1, "angle_from_the_leaving_atom": 122}, {"atoms": "Si2–O8", "group": "OH₂", "length_ang": 2.305, "bond_order": 0.21, "charge": -0.7, "hydrogen_bonds_accepted": 1, "angle_from_the_leaving_atom": 84}]}, {"point": "intermediate 1", "what": "an adduct", "molecules": "Si₂H₆NOF₃ + H₃O⁺ + 5 H₂O", "free_energy_at_25_C_kJ_per_mol": {"ωB97M-V": 26.1, "PBE0-D3(BJ)": 23.8, "r²SCAN-D4": 15.3, "LC-ωPBE-D3(BJ)": 26.1, "ωB97M-V in C-PCM": 43.4}, "energy_without_thermal_terms_by_ωB97M-V_kJ_per_mol": -64.2, "centre": "Si2", "centre's_charge": 1.98, "centre's_neighbours": [{"atoms": "Si2–N5", "group": "NH(Si), which leaves", "length_ang": 1.728, "bond_order": 0.76, "charge": -1.18, "hydrogen_bonds_accepted": 1}, {"atoms": "Si2–F1", "group": "F", "length_ang": 1.716, "bond_order": 0.47, "charge": -0.61, "hydrogen_bonds_accepted": 1, "angle_from_the_leaving_atom": 91}, {"atoms": "Si2–F3", "group": "F", "length_ang": 1.682, "bond_order": 0.52, "charge": -0.64, "hydrogen_bonds_accepted": 0, "angle_from_the_leaving_atom": 93}, {"atoms": "Si2–F4", "group": "F", "length_ang": 1.631, "bond_order": 0.61, "charge": -0.59, "hydrogen_bonds_accepted": 0, "angle_from_the_leaving_atom": 122}, {"atoms": "Si2–O12", "group": "OH₂", "length_ang": 1.728, "bond_order": 0.56, "charge": -0.72, "hydrogen_bonds_accepted": 0, "angle_from_the_leaving_atom": 124}]}, {"point": "saddle 2", "what": "Between the two ends of its descents, H29 moves from O12 to O13.", "unstable_mode_per_cm": "263i", "that_mode_mostly_changes": ["O12–H29", "O13–H29"], "free_energy_at_25_C_kJ_per_mol": {"ωB97M-V": 30.1, "PBE0-D3(BJ)": 25.5, "r²SCAN-D4": 16.0, "LC-ωPBE-D3(BJ)": 28.8, "ωB97M-V in C-PCM": 49.8}, "energy_without_thermal_terms_by_ωB97M-V_kJ_per_mol": -57.8, "centre": "Si2", "centre's_charge": 1.97, "centre's_neighbours": [{"atoms": "Si2–N5", "group": "NH(Si), which leaves", "length_ang": 1.736, "bond_order": 0.74, "charge": -1.18, "hydrogen_bonds_accepted": 1}, {"atoms": "Si2–F1", "group": "F", "length_ang": 1.736, "bond_order": 0.46, "charge": -0.61, "hydrogen_bonds_accepted": 1, "angle_from_the_leaving_atom": 90}, {"atoms": "Si2–F3", "group": "F", "length_ang": 1.69, "bond_order": 0.51, "charge": -0.65, "hydrogen_bonds_accepted": 0, "angle_from_the_leaving_atom": 92}, {"atoms": "Si2–F4", "group": "F", "length_ang": 1.636, "bond_order": 0.6, "charge": -0.6, "hydrogen_bonds_accepted": 0, "angle_from_the_leaving_atom": 121}, {"atoms": "Si2–O12", "group": "OH", "length_ang": 1.696, "bond_order": 0.62, "charge": -0.79, "hydrogen_bonds_accepted": 1, "angle_from_the_leaving_atom": 125}], "other_changing_bonds": [{"atoms": "O12–H29", "length_ang": 1.257, "bond_order": 0.36}, {"atoms": "O13–H29", "length_ang": 1.159, "bond_order": 0.47}]}, {"point": "intermediate 2", "what": "an adduct", "molecules": "Si₂H₅NOF₃⁻ + 2 H₃O⁺ + 4 H₂O", "free_energy_at_25_C_kJ_per_mol": {"ωB97M-V": 24.6, "PBE0-D3(BJ)": 20.4, "r²SCAN-D4": 14.3, "LC-ωPBE-D3(BJ)": 22.0, "ωB97M-V in C-PCM": 46.4}, "energy_without_thermal_terms_by_ωB97M-V_kJ_per_mol": -67.3, "centre": "Si2", "centre's_charge": 1.96, "centre's_neighbours": [{"atoms": "Si2–N5", "group": "NH(Si), which leaves", "length_ang": 1.736, "bond_order": 0.73, "charge": -1.18, "hydrogen_bonds_accepted": 1}, {"atoms": "Si2–F1", "group": "F", "length_ang": 1.734, "bond_order": 0.47, "charge": -0.62, "hydrogen_bonds_accepted": 1, "angle_from_the_leaving_atom": 91}, {"atoms": "Si2–F3", "group": "F", "length_ang": 1.699, "bond_order": 0.49, "charge": -0.64, "hydrogen_bonds_accepted": 0, "angle_from_the_leaving_atom": 91}, {"atoms": "Si2–F4", "group": "F", "length_ang": 1.638, "bond_order": 0.6, "charge": -0.6, "hydrogen_bonds_accepted": 0, "angle_from_the_leaving_atom": 120}, {"atoms": "Si2–O12", "group": "OH", "length_ang": 1.69, "bond_order": 0.65, "charge": -0.84, "hydrogen_bonds_accepted": 1, "angle_from_the_leaving_atom": 125}]}, {"point": "saddle 3", "what": "Between the two ends of its descents, H23 moves from O9 to N5.", "unstable_mode_per_cm": "862i", "that_mode_mostly_changes": ["N5–H23", "O9–H23"], "free_energy_at_25_C_kJ_per_mol": {"ωB97M-V": 26.5, "PBE0-D3(BJ)": 19.7, "r²SCAN-D4": 10.3, "LC-ωPBE-D3(BJ)": 23.9, "ωB97M-V in C-PCM": 38.9}, "energy_without_thermal_terms_by_ωB97M-V_kJ_per_mol": -59.7, "centre": "Si2", "centre's_charge": 1.98, "centre's_neighbours": [{"atoms": "Si2–N5", "group": "NH(Si), which leaves", "length_ang": 1.792, "bond_order": 0.62, "charge": -1.09, "hydrogen_bonds_accepted": 1}, {"atoms": "Si2–F1", "group": "F", "length_ang": 1.709, "bond_order": 0.49, "charge": -0.63, "hydrogen_bonds_accepted": 1, "angle_from_the_leaving_atom": 90}, {"atoms": "Si2–F3", "group": "F", "length_ang": 1.704, "bond_order": 0.5, "charge": -0.63, "hydrogen_bonds_accepted": 0, "angle_from_the_leaving_atom": 89}, {"atoms": "Si2–F4", "group": "F", "length_ang": 1.633, "bond_order": 0.61, "charge": -0.59, "hydrogen_bonds_accepted": 0, "angle_from_the_leaving_atom": 119}, {"atoms": "Si2–O12", "group": "OH", "length_ang": 1.668, "bond_order": 0.7, "charge": -0.86, "hydrogen_bonds_accepted": 1, "angle_from_the_leaving_atom": 121}], "other_changing_bonds": [{"atoms": "N5–H23", "length_ang": 1.35, "bond_order": 0.38}, {"atoms": "O9–H23", "length_ang": 1.181, "bond_order": 0.46}]}, {"point": "intermediate 3", "what": "an adduct", "molecules": "Si₂H₆NOF₃ + H₃O⁺ + 5 H₂O", "free_energy_at_25_C_kJ_per_mol": {"ωB97M-V": -4.2, "PBE0-D3(BJ)": -3.3, "r²SCAN-D4": -11.4, "LC-ωPBE-D3(BJ)": -2.0, "ωB97M-V in C-PCM": 5.5}, "energy_without_thermal_terms_by_ωB97M-V_kJ_per_mol": -99.3, "centre": "Si2", "centre's_charge": 2.0, "centre's_neighbours": [{"atoms": "Si2–N5", "group": "NH₂(Si), which leaves", "length_ang": 1.942, "bond_order": 0.46, "charge": -0.95, "hydrogen_bonds_accepted": 0}, {"atoms": "Si2–F1", "group": "F", "length_ang": 1.626, "bond_order": 0.6, "charge": -0.59, "hydrogen_bonds_accepted": 0, "angle_from_the_leaving_atom": 89}, {"atoms": "Si2–F3", "group": "F", "length_ang": 1.69, "bond_order": 0.53, "charge": -0.6, "hydrogen_bonds_accepted": 1, "angle_from_the_leaving_atom": 177}, {"atoms": "Si2–F4", "group": "F", "length_ang": 1.633, "bond_order": 0.59, "charge": -0.59, "hydrogen_bonds_accepted": 0, "angle_from_the_leaving_atom": 87}, {"atoms": "Si2–O12", "group": "OH", "length_ang": 1.642, "bond_order": 0.74, "charge": -0.9, "hydrogen_bonds_accepted": 1, "angle_from_the_leaving_atom": 88}]}, {"point": "held point 1", "what": "No lower saddle was found for this part, in which Si2–N5 breaks. In its place this is the structure relaxed with Si2–N5 held apart, from which DFT falls to the bonded side when it's let go.", "force_left_on_that_bond_eV_per_ang": 0.06, "free_energy_at_25_C_kJ_per_mol": {"ωB97M-V": 10.5, "PBE0-D3(BJ)": 7.6, "r²SCAN-D4": 1.3, "LC-ωPBE-D3(BJ)": 13.9, "ωB97M-V in C-PCM": 15.9}, "energy_without_thermal_terms_by_ωB97M-V_kJ_per_mol": -61.4, "centre": "Si2", "centre's_charge": 2.12, "centre's_neighbours": [{"atoms": "Si2–N5", "group": "NH₂(Si), which leaves", "length_ang": 3.418, "bond_order": 0, "charge": -1.03, "hydrogen_bonds_accepted": 0}, {"atoms": "Si2–F1", "group": "F", "length_ang": 1.594, "bond_order": 0.65, "charge": -0.57, "hydrogen_bonds_accepted": 0, "angle_from_the_leaving_atom": 170}, {"atoms": "Si2–F3", "group": "F", "length_ang": 1.585, "bond_order": 0.66, "charge": -0.57, "hydrogen_bonds_accepted": 0, "angle_from_the_leaving_atom": 69}, {"atoms": "Si2–F4", "group": "F", "length_ang": 1.587, "bond_order": 0.65, "charge": -0.56, "hydrogen_bonds_accepted": 0, "angle_from_the_leaving_atom": 71}, {"atoms": "Si2–O13", "group": "OH", "length_ang": 1.588, "bond_order": 0.83, "charge": -0.91, "hydrogen_bonds_accepted": 1, "angle_from_the_leaving_atom": 78}]}, {"point": "the products' complex", "molecules": "SiH₃O₂F₃ + SiH₆N⁺ + 5 H₂O", "free_energy_at_25_C_kJ_per_mol": {"ωB97M-V": -33.0, "PBE0-D3(BJ)": -31.8, "r²SCAN-D4": -36.3, "LC-ωPBE-D3(BJ)": -32.7, "ωB97M-V in C-PCM": -34.4}, "energy_without_thermal_terms_by_ωB97M-V_kJ_per_mol": -115.7, "centre": "Si2", "centre's_charge": 2.04, "centre's_neighbours": [{"atoms": "Si2–N5", "group": "NH₃(Si), which leaves", "length_ang": 4.173, "bond_order": 0, "charge": -0.8, "hydrogen_bonds_accepted": 0}, {"atoms": "Si2–F1", "group": "F", "length_ang": 1.627, "bond_order": 0.6, "charge": -0.6, "hydrogen_bonds_accepted": 0}, {"atoms": "Si2–F3", "group": "F", "length_ang": 1.674, "bond_order": 0.55, "charge": -0.63, "hydrogen_bonds_accepted": 0}, {"atoms": "Si2–F4", "group": "F", "length_ang": 1.627, "bond_order": 0.6, "charge": -0.6, "hydrogen_bonds_accepted": 0}, {"atoms": "Si2–O12", "group": "OH₂", "length_ang": 1.822, "bond_order": 0.45, "charge": -0.73, "hydrogen_bonds_accepted": 0}, {"atoms": "Si2–O13", "group": "OH", "length_ang": 1.656, "bond_order": 0.71, "charge": -0.89, "hydrogen_bonds_accepted": 1}]}], "barrier": {"at_25_C_kJ_per_mol": {"ωB97M-V": 40.2, "PBE0-D3(BJ)": 40.7, "r²SCAN-D4": 35.0, "LC-ωPBE-D3(BJ)": 45.1, "ωB97M-V in C-PCM": 49.8}, "range_over_the_methods_kJ_per_mol": 14.8, "that_range_as_percent_of_ωB97M-V's_barrier": 37, "by_ωB97M-V_it_runs": "from the separate reactants to saddle 1", "its_parts_by_ωB97M-V_kJ_per_mol": {"energy_in_a_vacuum": -23.5, "the_continuum": -19.3, "zero_point_energy": 17.4, "thermal_enthalpy": -6.6, "minus_T_times_entropy": 72.1}, "the_same_rise_by_the_structures'_B3LYP-D4_kJ_per_mol": 36.5}, "rates": [{"celsius": 25, "barrier_by_ωB97M-V_kJ_per_mol": 40.2, "log10_of_the_rate_per_second_with_1_mol_per_L_of_etchant": {"ωB97M-V": 5.8, "PBE0-D3(BJ)": 5.7, "r²SCAN-D4": 6.7, "LC-ωPBE-D3(BJ)": 4.9, "ωB97M-V in C-PCM": 4.1}, "log10_of_the_dilute_rate_constant_from_the_separate_reactants_by_ωB97M-V_L_per_mol_s": 5.8}, {"celsius": 80, "barrier_by_ωB97M-V_kJ_per_mol": 53.1, "log10_of_the_rate_per_second_with_1_mol_per_L_of_etchant": {"ωB97M-V": 5.0, "PBE0-D3(BJ)": 4.9, "r²SCAN-D4": 5.8, "LC-ωPBE-D3(BJ)": 4.3, "ωB97M-V in C-PCM": 3.3}}, {"celsius": 160, "barrier_by_ωB97M-V_kJ_per_mol": 71.9, "log10_of_the_rate_per_second_with_1_mol_per_L_of_etchant": {"ωB97M-V": 4.3, "PBE0-D3(BJ)": 4.2, "r²SCAN-D4": 4.9, "LC-ωPBE-D3(BJ)": 3.7, "ωB97M-V in C-PCM": 2.6}}], "other_minima": [{"point": "intermediate 4", "what": "an adduct", "molecules": "Si₂H₈NO₂F₃ + H₃O⁺ + 4 H₂O", "free_energy_at_25_C_kJ_per_mol": {"ωB97M-V": -16.2, "PBE0-D3(BJ)": -9.3, "r²SCAN-D4": -22.9, "LC-ωPBE-D3(BJ)": -14.4, "ωB97M-V in C-PCM": -6.3}, "energy_without_thermal_terms_by_ωB97M-V_kJ_per_mol": -117.2, "centre": "Si2", "centre's_charge": 1.94, "centre's_neighbours": [{"atoms": "Si2–N5", "group": "NH₂(Si), which leaves", "length_ang": 1.963, "bond_order": 0.44, "charge": -0.93, "hydrogen_bonds_accepted": 0}, {"atoms": "Si2–F1", "group": "F", "length_ang": 1.697, "bond_order": 0.48, "charge": -0.6, "hydrogen_bonds_accepted": 1, "angle_from_the_leaving_atom": 89}, {"atoms": "Si2–F3", "group": "F", "length_ang": 1.679, "bond_order": 0.53, "charge": -0.64, "hydrogen_bonds_accepted": 0, "angle_from_the_leaving_atom": 88}, {"atoms": "Si2–F4", "group": "F", "length_ang": 1.679, "bond_order": 0.52, "charge": -0.64, "hydrogen_bonds_accepted": 0, "angle_from_the_leaving_atom": 88}, {"atoms": "Si2–O8", "group": "OH₂", "length_ang": 1.86, "bond_order": 0.42, "charge": -0.72, "hydrogen_bonds_accepted": 0, "angle_from_the_leaving_atom": 85}, {"atoms": "Si2–O9", "group": "OH", "length_ang": 1.744, "bond_order": 0.58, "charge": -0.83, "hydrogen_bonds_accepted": 1, "angle_from_the_leaving_atom": 178}], "imaginary_modes_counted_as_real_per_cm": ["52i"]}], "ways_into_side_wells": [{"from": "intermediate 3", "to": "an adduct", "point": "saddle 4", "what": "Between the two ends of its descents, Si2–O13 forms and H29 moves from O8 to O12.", "unstable_mode_per_cm": "102i", "that_mode_mostly_changes": ["Si2–O13"], "free_energy_at_25_C_kJ_per_mol": {"ωB97M-V": 12.2, "PBE0-D3(BJ)": 18.4, "r²SCAN-D4": 8.1, "LC-ωPBE-D3(BJ)": 15.7, "ωB97M-V in C-PCM": 18.1}, "energy_without_thermal_terms_by_ωB97M-V_kJ_per_mol": -77.3, "centre": "Si2", "centre's_charge": 1.99, "centre's_neighbours": [{"atoms": "Si2–N5", "group": "NH₂(Si), which leaves", "length_ang": 1.897, "bond_order": 0.51, "charge": -0.94, "hydrogen_bonds_accepted": 0}, {"atoms": "Si2–F1", "group": "F", "length_ang": 1.625, "bond_order": 0.6, "charge": -0.6, "hydrogen_bonds_accepted": 0, "angle_from_the_leaving_atom": 102}, {"atoms": "Si2–F3", "group": "F", "length_ang": 1.671, "bond_order": 0.54, "charge": -0.63, "hydrogen_bonds_accepted": 0, "angle_from_the_leaving_atom": 86}, {"atoms": "Si2–F4", "group": "F", "length_ang": 1.677, "bond_order": 0.52, "charge": -0.61, "hydrogen_bonds_accepted": 0, "angle_from_the_leaving_atom": 86}, {"atoms": "Si2–O12", "group": "OH", "length_ang": 1.674, "bond_order": 0.7, "charge": -0.85, "hydrogen_bonds_accepted": 1, "angle_from_the_leaving_atom": 148}, {"atoms": "Si2–O13", "group": "OH₂", "length_ang": 2.896, "bond_order": 0.06, "charge": -0.8, "hydrogen_bonds_accepted": 1, "angle_from_the_leaving_atom": 67}], "other_changing_bonds": [{"atoms": "O8–H29", "length_ang": 1.031, "bond_order": 0.64}, {"atoms": "O12–H29", "length_ang": 1.523, "bond_order": 0.18}], "other_imaginary_modes_counted_as_real_per_cm": ["5i"]}, {"from": "an adduct", "to": "intermediate 4", "point": "saddle 5", "what": "Between the two ends of its descents, H29 moves from O12 to O8.", "unstable_mode_per_cm": "451i", "that_mode_mostly_changes": ["O8–H29", "O12–H29"], "free_energy_at_25_C_kJ_per_mol": {"ωB97M-V": -27.4, "PBE0-D3(BJ)": -21.0, "r²SCAN-D4": -35.1, "LC-ωPBE-D3(BJ)": -27.1, "ωB97M-V in C-PCM": -19.3}, "energy_without_thermal_terms_by_ωB97M-V_kJ_per_mol": -116.6, "note": "By ωB97M-V, with the thermal terms, it lies under a neighbouring minimum, and so is no barrier from that side.", "centre": "Si2", "centre's_charge": 1.95, "centre's_neighbours": [{"atoms": "Si2–N5", "group": "NH₂(Si), which leaves", "length_ang": 1.945, "bond_order": 0.46, "charge": -0.93, "hydrogen_bonds_accepted": 0}, {"atoms": "Si2–F1", "group": "F", "length_ang": 1.688, "bond_order": 0.49, "charge": -0.6, "hydrogen_bonds_accepted": 1, "angle_from_the_leaving_atom": 90}, {"atoms": "Si2–F3", "group": "F", "length_ang": 1.674, "bond_order": 0.53, "charge": -0.63, "hydrogen_bonds_accepted": 0, "angle_from_the_leaving_atom": 89}, {"atoms": "Si2–F4", "group": "F", "length_ang": 1.673, "bond_order": 0.54, "charge": -0.63, "hydrogen_bonds_accepted": 0, "angle_from_the_leaving_atom": 89}, {"atoms": "Si2–O12", "group": "OH₂", "length_ang": 1.784, "bond_order": 0.52, "charge": -0.76, "hydrogen_bonds_accepted": 0, "angle_from_the_leaving_atom": 178}, {"atoms": "Si2–O13", "group": "OH₂", "length_ang": 1.837, "bond_order": 0.44, "charge": -0.72, "hydrogen_bonds_accepted": 0, "angle_from_the_leaving_atom": 87}], "other_changing_bonds": [{"atoms": "O8–H29", "length_ang": 1.235, "bond_order": 0.39}, {"atoms": "O12–H29", "length_ang": 1.181, "bond_order": 0.44}]}], "net_reaction": {"about": "That bond's reaction with the neutral reagent, between separate molecules in the continuum with no explicit water, each at 1 mol/L but for water, which is pure. Against eight measured equilibria, ωB97M-V's net reactions are 28 kJ/mol (109%) too favourable for the four in which HF replaces a borate's OH, and 6 (47%) off on average for the rest.", "smiles": "F[Si](F)(F)N[SiH3] + O >> N[SiH3] + O[Si](F)(F)F", "free_energy_at_25_C_kJ_per_mol": {"ωB97M-V": -30.4, "PBE0-D3(BJ)": -28.5, "r²SCAN-D4": -34.3, "LC-ωPBE-D3(BJ)": -26.5, "CCSD(T)": -30.7, "ωB97M-V in C-PCM": -35.9}, "energy_without_thermal_terms_by_ωB97M-V_kJ_per_mol": -14.7}, "other_saddles_or_held_points": {"about": "These are the structures' own B3LYP-D4 energies, with no thermal terms, above the reactants' complex. None is on the paths above.", "list": [{"between": ["intermediate 3", "intermediate 1"], "is_a_saddle": true, "energy_kJ_per_mol": -6.2, "changing_bonds_ang": ["N–H 1.28", "O–H 1.24", "O–H 1.07", "O–H 1.42"]}, {"between": ["the products' complex", "intermediate 4"], "is_a_saddle": false, "energy_kJ_per_mol": -3.7, "changing_bonds_ang": ["Si–N 3.42"]}, {"between": ["the reactants' complex", "intermediate 2"], "is_a_saddle": true, "energy_kJ_per_mol": 24.7, "changing_bonds_ang": ["Si–O 2.27", "O–H 1.03", "O–H 1.55"]}]}, "starts_in_the_search": 9033, "series": ["Si–NHSiH₃, with NH₂ or F on the centre, in which what changes is the number of F groups on the centre", "Si–NHSiH₃, with OH or F on the centre, in which what changes is the number of F groups on the centre", "SiF–NHSiH₃, with F or NHSiH₃ on the centre, in which what changes is the number of NHSiH₃ groups on the centre", "SiF₃ bound to N, in which what changes is the group that leaves", "SiF₃ bound to SiH₃ through a bridge, in which what changes is the bridge", "SiF₃–NHSiH₃ with each etchant"], "structures_ang": {"the separate cluster": ["F -2.493 -0.786 0.443", "Si -0.960 -1.150 0.191", "F -0.866 -1.523 -1.352", "F -0.737 -2.488 1.025", "N 0.131 0.044 0.590", "Si 0.981 1.204 -0.412", "H 0.312 0.137 1.595", "H 0.671 2.580 0.040", "H 0.517 0.998 -1.800", "H 2.444 0.985 -0.320"], "the reactants' complex": ["F -2.030 -1.790 -0.838", "Si -1.909 -0.883 -2.154", "F -3.394 -0.810 -2.725", "F -1.048 -1.785 -3.144", "N -1.285 0.635 -1.925", "Si -2.073 2.193 -1.827", "O 1.204 -2.028 1.709", "O 1.582 0.550 -1.551", "O 1.591 1.724 0.731", "O -0.830 1.667 1.551", "O -1.339 -1.013 1.865", "O 2.849 0.066 2.220", "O 1.797 -2.045 -0.975", "H -0.253 0.673 -1.843", "H -3.234 2.118 -0.909", "H -2.561 2.632 -3.158", "H -1.067 3.155 -1.329", "H 1.287 -2.859 2.201", "H 2.117 1.097 1.359", "H 0.270 -1.728 1.834", "H 1.704 -0.431 -1.395", "H 2.247 0.815 -2.205", "H 1.612 1.290 -0.197", "H -1.068 0.720 1.708", "H 0.613 1.720 1.058", "H -0.926 2.105 2.411", "H -1.889 -1.270 2.622", "H -1.810 -1.343 1.080", "H 2.285 -0.746 2.139", "H 2.839 0.302 3.160", "H 1.171 -2.610 -1.451", "H 1.549 -2.119 -0.021"], "saddle 1": ["F -2.784 -0.438 -2.580", "Si -1.215 -0.226 -2.188", "F -0.556 -0.838 -3.516", "F -1.139 -1.317 -1.005", "N -1.222 1.425 -1.879", "Si -2.588 2.519 -1.892", "O 1.346 -2.188 1.902", "O 1.005 -0.065 -1.589", "O 1.424 1.425 0.562", "O -0.852 1.526 1.695", "O -1.214 -1.184 1.834", "O 2.911 0.012 2.063", "O 2.010 -2.331 -0.758", "H -0.341 1.860 -1.609", "H -3.191 2.622 -3.242", "H -2.061 3.840 -1.479", "H -3.640 2.081 -0.943", "H 1.438 -2.960 2.481", "H 2.050 0.886 1.190", "H 0.403 -1.901 1.969", "H 1.390 -0.964 -1.323", "H 1.566 0.260 -2.313", "H 1.288 0.870 -0.267", "H -1.068 0.571 1.843", "H 0.504 1.499 1.033", "H -0.816 1.928 2.577", "H -1.909 -1.570 2.390", "H -1.473 -1.382 0.917", "H 2.390 -0.830 2.128", "H 2.973 0.357 2.968", "H 1.603 -3.110 -1.166", "H 1.766 -2.377 0.200"], "intermediate 1": ["F -1.509 -1.424 -0.748", "Si -1.882 0.228 -1.023", "F -2.213 1.873 -1.136", "F -3.466 -0.148 -1.114", "N -0.869 0.249 -2.423", "Si -0.321 -1.136 -3.337", "O -0.563 -1.077 2.441", "O 1.338 0.879 2.747", "O 1.625 1.325 -1.349", "O 2.290 -0.191 0.577", "O 0.808 -2.324 0.438", "O -1.325 0.532 0.583", "O -0.329 2.648 1.467", "H 0.777 0.982 -1.719", "H 0.260 -0.609 -4.596", "H 0.727 -1.878 -2.598", "H -1.417 -2.078 -3.674", "H 0.665 0.187 2.943", "H -0.070 -1.787 1.973", "H -1.238 -1.512 2.985", "H 1.901 0.954 3.534", "H 1.420 2.219 -1.029", "H -0.962 1.100 -2.980", "H 2.021 0.438 -0.204", "H 1.993 0.252 1.443", "H 1.749 -1.047 0.485", "H 0.039 -2.164 -0.147", "H 1.199 -3.168 0.162", "H -1.000 1.471 0.918", "H -1.076 -0.177 1.274", "H 0.335 2.215 2.055", "H -0.905 3.167 2.051"], "saddle 2": ["F -1.487 -1.435 -0.761", "Si -1.903 0.231 -1.015", "F -2.301 1.864 -1.190", "F -3.471 -0.209 -1.163", "N -0.859 0.271 -2.401", "Si -0.310 -1.108 -3.321", "O -0.537 -1.082 2.503", "O 1.300 0.887 2.727", "O 1.622 1.313 -1.338", "O 2.305 -0.207 0.569", "O 0.795 -2.306 0.437", "O -1.411 0.569 0.573", "O -0.282 2.523 1.416", "H 0.762 0.976 -1.695", "H 0.265 -0.575 -4.581", "H 0.747 -1.851 -2.595", "H -1.400 -2.055 -3.664", "H 0.643 0.170 2.917", "H -0.060 -1.789 2.018", "H -1.149 -1.524 3.112", "H 1.810 1.039 3.538", "H 1.430 2.208 -1.014", "H -0.965 1.119 -2.961", "H 2.030 0.427 -0.209", "H 2.019 0.238 1.431", "H 1.748 -1.058 0.482", "H 0.013 -2.120 -0.127", "H 1.171 -3.144 0.125", "H -0.891 1.638 0.980", "H -1.158 -0.151 1.211", "H 0.382 2.067 2.020", "H -0.855 3.074 1.977"], "intermediate 2": ["F -1.141 -2.658 -0.270", "Si -1.753 -1.133 -0.825", "F -2.368 0.376 -1.306", "F -3.193 -1.848 -1.138", "N -0.537 -1.054 -2.061", "Si -0.651 -0.070 -3.499", "O 0.870 1.126 3.235", "O 0.389 2.817 -0.577", "O 1.653 0.333 -0.744", "O 2.003 -0.618 1.549", "O 0.849 -2.906 1.573", "O -1.583 -0.511 0.737", "O -0.922 1.823 1.438", "H -0.003 -1.915 -2.185", "H 0.409 -0.545 -4.424", "H -1.961 -0.186 -4.187", "H -0.405 1.361 -3.198", "H 0.850 3.659 -0.428", "H 0.475 0.750 4.040", "H 1.489 1.809 3.542", "H -0.141 2.945 -1.382", "H 1.312 1.254 -0.688", "H 0.922 -0.173 -1.175", "H 1.847 -0.204 0.593", "H 1.578 -0.011 2.222", "H 1.538 -1.534 1.578", "H 0.170 -2.926 0.863", "H 1.464 -3.628 1.370", "H -1.235 0.887 1.118", "H -1.246 -1.125 1.406", "H -0.435 2.261 0.662", "H -0.241 1.645 2.160"], "saddle 3": ["F -1.465 -2.222 -0.408", "Si -1.889 -0.596 -0.718", "F -2.312 1.018 -1.063", "F -3.427 -1.063 -1.007", "N -0.716 -0.557 -2.072", "Si -0.863 0.637 -3.387", "O 0.251 -1.421 2.315", "O 1.586 1.703 0.672", "O 1.569 -0.333 -1.012", "O 2.012 0.292 2.960", "O 1.188 -2.715 0.255", "O -1.423 -0.188 0.831", "O -0.964 2.448 1.344", "H -0.571 -1.500 -2.449", "H 0.037 0.158 -4.463", "H -2.244 0.719 -3.907", "H -0.395 1.951 -2.903", "H 2.140 2.452 0.401", "H 0.951 -0.722 2.629", "H 0.716 -2.017 1.648", "H 0.685 2.071 0.849", "H 1.590 0.438 -0.363", "H 0.497 -0.391 -1.504", "H 1.649 -1.175 -0.495", "H 1.786 0.822 3.741", "H 1.961 0.910 2.188", "H 0.309 -2.879 -0.143", "H 1.675 -3.553 0.225", "H -1.383 0.779 1.031", "H -0.456 -0.925 1.753", "H -1.048 2.773 2.254", "H -1.448 3.087 0.796"], "intermediate 3": ["F -3.063 0.354 -1.351", "Si -1.497 0.191 -0.943", "F -1.034 1.337 -2.096", "F -0.692 -0.966 -1.768", "N -2.020 -1.196 0.311", "Si -2.805 -0.672 1.858", "O 1.678 1.923 -2.014", "O 0.422 3.343 0.057", "O 1.304 0.075 1.696", "O 0.487 -2.496 1.105", "O 2.682 0.064 -0.492", "O -0.867 1.023 0.326", "O 1.893 -2.243 -1.217", "H -2.628 -1.862 -0.183", "H -1.728 -0.360 2.813", "H -3.618 -1.812 2.333", "H -3.659 0.496 1.572", "H 0.777 1.689 -2.316", "H 2.301 0.776 -1.110", "H 2.183 2.157 -2.809", "H 1.007 3.093 -0.689", "H -0.096 4.094 -0.269", "H 0.456 0.464 1.373", "H 1.558 0.569 2.490", "H 0.852 -1.701 1.554", "H 0.543 -3.221 1.746", "H 2.396 -0.869 -0.852", "H 2.213 0.151 0.409", "H 1.186 -2.089 -1.865", "H -0.467 1.925 0.166", "H -1.172 -1.749 0.555", "H 1.407 -2.490 -0.389"], "held point 1": ["F -0.174 -4.391 0.536", "Si -0.457 -2.847 0.811", "F -1.817 -2.821 1.624", "F 0.729 -2.386 1.759", "N -1.127 0.306 1.946", "Si -0.239 0.379 3.419", "O -2.611 -0.207 -1.167", "O 2.383 0.638 0.233", "O 1.474 -1.031 -1.693", "O 0.313 2.441 0.053", "O 0.412 0.609 -3.611", "O -1.149 1.757 -1.936", "O -0.585 -2.017 -0.537", "H -0.524 1.343 -2.642", "H -0.513 1.566 4.284", "H -0.556 -0.830 4.220", "H 1.210 0.408 3.093", "H -3.112 -0.004 -0.361", "H -0.926 1.004 1.230", "H -2.126 0.113 1.982", "H 3.281 0.991 0.121", "H 2.378 0.234 1.117", "H 0.896 -0.008 -3.009", "H 2.136 -1.699 -1.933", "H 0.655 3.347 0.003", "H 1.106 1.854 0.123", "H 1.088 1.195 -3.985", "H 1.898 -0.454 -1.004", "H -1.760 1.000 -1.605", "H -0.559 2.051 -1.147", "H -1.960 -0.894 -0.902", "H 0.238 -1.648 -1.022"], "the products' complex": ["F -2.675 2.698 0.002", "Si -1.515 2.395 -1.097", "F -2.599 2.592 -2.358", "F -0.592 3.615 -1.654", "N 0.758 -1.081 -0.695", "Si 1.857 -1.335 -2.120", "O -0.799 -3.332 0.131", "O -0.715 0.596 2.219", "O 1.905 -0.042 1.697", "O 2.189 2.036 -0.045", "O -2.330 -1.331 1.303", "O -0.352 2.304 0.302", "O -1.157 0.827 -1.492", "H 0.043 -0.346 -0.899", "H 2.455 -0.023 -2.426", "H 0.997 -1.830 -3.211", "H 2.861 -2.330 -1.700", "H -0.369 -3.976 0.717", "H 1.267 -0.778 0.166", "H -1.235 -3.865 -0.554", "H -1.330 -0.137 1.932", "H -1.078 0.954 3.043", "H 2.428 -0.516 2.361", "H 1.025 0.144 2.101", "H 2.699 2.798 0.272", "H 0.231 -1.944 -0.437", "H -1.829 -2.091 0.927", "H -2.920 -1.719 1.968", "H 0.648 2.254 0.115", "H -0.549 1.657 1.059", "H -1.631 0.474 -2.260", "H 2.314 1.329 0.632"], "intermediate 4": ["F -1.310 0.669 -0.856", "Si -1.086 1.245 0.724", "F -2.602 1.964 0.740", "F -0.685 1.836 2.244", "N -0.390 2.915 -0.037", "Si -0.277 3.073 -1.837", "O -1.049 -2.513 0.485", "O 0.668 0.639 0.603", "O -1.647 -0.275 1.370", "O -1.012 -1.770 -2.026", "O 1.523 -2.751 0.885", "O 1.616 -0.645 2.656", "O 1.540 -1.048 -1.254", "H -0.978 3.673 0.333", "H -1.638 2.975 -2.392", "H 0.634 2.024 -2.329", "H 0.291 4.413 -2.106", "H -1.093 -2.381 -0.514", "H -1.297 -1.558 0.896", "H 2.508 -0.381 2.929", "H 0.947 0.054 -0.162", "H 1.950 -3.621 0.849", "H -0.075 -2.691 0.696", "H -1.731 -0.286 2.335", "H -1.521 -2.130 -2.768", "H -1.347 -0.866 -1.860", "H 1.780 -2.270 0.063", "H 0.535 3.083 0.376", "H 1.726 -1.502 2.184", "H 1.050 0.217 1.441", "H 0.771 -1.362 -1.779", "H 2.200 -0.732 -1.890"], "saddle 4": ["F -0.805 -0.164 3.304", "Si -0.686 0.005 1.692", "F -1.885 -1.087 1.292", "F 0.426 1.260 1.719", "N -1.980 1.348 1.345", "Si -1.707 3.036 1.968", "O -0.387 -1.822 -2.221", "O 2.474 -0.163 -0.298", "O 1.547 2.224 -0.804", "O -0.239 -3.410 0.018", "O 2.265 -1.399 -2.506", "O 0.509 -1.006 1.098", "O -0.862 0.695 -1.115", "H -2.008 1.363 0.309", "H -0.730 3.688 1.080", "H -1.252 2.938 3.366", "H -3.024 3.703 1.888", "H -0.438 -2.475 -1.484", "H -2.905 0.997 1.628", "H -0.949 -2.168 -2.931", "H 2.435 -0.689 -1.192", "H 2.220 0.791 -0.514", "H 2.038 2.886 -1.316", "H 1.325 2.647 0.043", "H 0.428 -4.115 -0.020", "H -1.033 -3.828 0.388", "H 1.299 -1.630 -2.513", "H 2.739 -2.246 -2.530", "H 1.708 -0.520 0.293", "H 0.217 -1.891 0.772", "H -0.702 -0.173 -1.546", "H -0.035 1.204 -1.213"], "saddle 5": ["F 0.419 1.196 1.255", "Si -0.396 -0.231 1.642", "F -1.259 -1.644 1.889", "F -0.024 -0.073 3.266", "N -2.019 0.793 1.956", "Si -1.996 2.579 1.641", "O -1.050 -2.661 -1.341", "O 2.544 -0.811 -0.596", "O 0.112 1.027 -2.068", "O 2.333 1.879 -0.598", "O 1.063 -1.517 -2.721", "O 1.094 -1.154 1.306", "O -0.918 -0.311 -0.117", "H -2.769 0.363 1.400", "H -1.038 3.190 2.579", "H -3.367 3.065 1.909", "H -1.644 2.783 0.225", "H -1.888 -2.862 -1.789", "H -2.298 0.626 2.932", "H -0.855 -3.442 -0.798", "H 2.063 -1.109 -1.418", "H 2.628 0.176 -0.672", "H 0.470 0.242 -2.535", "H 0.906 1.486 -1.719", "H 1.822 1.921 0.232", "H 3.005 2.577 -0.549", "H 0.323 -2.057 -2.360", "H 1.417 -2.003 -3.480", "H 1.791 -0.993 0.365", "H 1.053 -2.099 1.518", "H -1.025 -1.221 -0.519", "H -0.496 0.286 -0.833"]}, "run_times": ["search by a learned potential (OrbMol-v2) plus a model of solvation (32 atoms): 785 s on 32 vCPUs (AMD EPYC).", "convergence of saddles, with the descents to their ends, by B3LYP-D4 in C-PCM water, in PySCF, 12 runs (32 atoms): 385 to 2,319 s each on 16 vCPUs (AMD EPYC, Intel Xeon).", "relaxation of the lowest candidates by B3LYP-D4 in C-PCM water, in PySCF, 8 runs (32 atoms): 55 to 630 s each on 16 vCPUs (AMD EPYC).", "vibrations by B3LYP-D4 in C-PCM water, in PySCF, 12 runs (32 atoms): 694 to 1,502 s each on 32 vCPUs (AMD EPYC, Intel Xeon).", "def2-TZVPD single points in PySCF, in four functionals in SMD water, and in ωB97M-V also in C-PCM and a vacuum, 18 runs (32 atoms): 778 to 1,193 s each on 8 vCPUs (AMD EPYC, Intel Xeon).", "search by a learned potential (OrbMol-v2) plus a model of solvation, 3 runs (22 to 32 atoms): 677 to 1,553 s each on 16 vCPUs (AMD EPYC).", "relaxed scan of a bond by B3LYP-D4 in C-PCM water, in PySCF (32 atoms): 1,228 s on 16 vCPUs (Intel Xeon).", "search by a learned potential (OrbMol-v2) plus a model of solvation, 4 runs (3 to 10 atoms): 10 to 213 s each on 4 vCPUs (AMD EPYC).", "relaxation of the lowest candidates by B3LYP-D4 in C-PCM water, in PySCF, 5 runs (3 to 22 atoms): 16 to 239 s each on 4 vCPUs (AMD EPYC).", "vibrations by B3LYP-D4 in C-PCM water, in PySCF, 4 runs (3 to 10 atoms): 7 to 110 s each on 4 vCPUs (AMD EPYC).", "vibrations by B3LYP-D4 in C-PCM water, in PySCF (22 atoms): 265 s on 16 vCPUs (AMD EPYC).", "def2-TZVPD single points in PySCF, in four functionals in SMD water, and in ωB97M-V also in C-PCM and a vacuum, 5 runs (3 to 22 atoms): 18 to 389 s each on 4 vCPUs (AMD EPYC, Intel Xeon)."]}